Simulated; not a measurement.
{"property": "capture of carriers at a defect's level", "host": "β-Ga₂O₃", "formula": "Ga2O3", "space_group": "C2/m", "defect": "Fe on a site of Ga next to Li on a site of Ga", "symbol": "Fe_Ga–Li_Ga", "level": "(-1/-2)", "lies_on": "site 2 of Ga's 2 kinds (6 O at a mean 2.00 Å in the crystal) and site 2 of Ga's 2 kinds (6 O at a mean 2.00 Å in the crystal)", "series": ["Capture at the levels of Fe_Ga–Li_Ga in β-Ga₂O₃", "Capture at the (-1/-2) level of Fe_Ga in β-Ga₂O₃, alone and with a neighbouring defect", "Capture at the (-1/-2) level of Li_Ga in β-Ga₂O₃, alone and with a neighbouring defect"], "method": "Every value is calculated by DFT, and not measured, in our plane-wave PAW DFT code. Each is under its method's name: the screened hybrid HSE06; DD-r²SCAN, which is r²SCAN with a share of 1/ε∞ = 0.265 of unscreened exact exchange; the middle-range hybrid HISS; or plain r²SCAN, whose gap is too narrow. The cell has 170 sites, on r²SCAN's lattice, with one mean-value k-point and smooth cutoffs centred on 510 eV (HSE06 and HISS) and 540 eV (DD-r²SCAN and r²SCAN). Each charge's start came from a search of many sites, shapes and spins in r²SCAN and HSE06, on an earlier build. HSE06 relaxed those starts. To find two states that a downhill path joins, one charge's structure is then given the other charge and relaxed. Each method relaxed both states at those spins, and followed each along the line through the minima, with closed shells kept unpolarised. Lower electronic states were searched for at both minima's structures, and not at the other points. The points take a looser SCF tolerance than the default, which moved a test's energy by under 0.2 meV. Where the carrier leaves its orbital on the defect, the difference of the two curves is extended as a straight line. Levels have Kumagai and Oba's correction (Phys. Rev. B 89, 195205), and count from that method's own band edges. The ions beyond the cell are added, as a second vibration that a point charge displaces, to the relaxation energies, Huang–Rhys factors, light, barriers and cross-sections. Cross-sections follow Alkauskas, Yan and Van de Walle (Phys. Rev. B 90, 075202), on each method's anharmonic curves. All take HSE06's electron–phonon coupling with the bands within 26 meV of the edge, uncorrected for the cell's charge, and a point charge's Sommerfeld factor at HSE06's harmonic mean mass. That analysis is by our own code. There is no spin–orbit coupling, dispersion term, vibrational entropy or narrowing of the gap by vibrations.", "lab_check": {"result": "This kind missed most of the marks that were set before it was compared with measurements. Only its levels passed. The figures are HSE06's, mostly for Si, Ge and GaN, and no gate oxide or silicon nitride was checked.", "levels": "Passed in HSE06 and DD-r²SCAN, and missed in the other two. 55 of 57 were found, and missed by 0.13 eV on average (10% of the gap), and by up to 0.67. DD-r²SCAN's missed by 0.13, HISS's by 0.18 and r²SCAN's by 0.28. Differences within a host missed by 0.14 eV, which is 90% of their mean size, though those over 0.2 eV had the right sign in 93% of pairs. The only three in oxides (Ga₂O₃ and ZnO) were all about 0.4 eV too shallow (34 to 71% of their depth). HSE06's gaps of GaN and AlN are 8% too narrow, and the other hybrids' 5 to 16% too wide. Oxides' gaps may be further off.", "relaxation_energies": "Missed. 20 were too large by 0.17 eV on average (53% of the measured mean), as an offset and not a factor, and the other hybrids' were larger still. In GaN about 0.07 eV of that comes from how the measured ones are defined. Changes within a host were good to 28%, and those over 0.1 eV had the right sign in 96% of pairs. Ten phonon energies were 37% too low, largely as they leave out the ions beyond the cell.", "light": "Missed. All 16 energies were too low, by 0.45 eV on average (17%; DD-r²SCAN's missed by 12% and HISS's by 11%) and by up to 1.3 in ZnO, though changes over 0.2 eV within a host all had the right sign. Ten widths in GaN were within 11% on average, but their order was unreliable.", "cross_sections": "Missed badly. 30 of 44 got a value. The 16 that release under three times their relaxation energy were off by a median factor of 10, and by up to 10⁵. The other 14 were off by a median factor of about 6,000, and by up to 10¹⁰ or more, nearly all too low, as were all 7 at attractive centres.", "barriers": "Missed. The cross-sections' own had a value for only 11, which missed by 0.02 eV on average, or as much as their size. Of the 16 classical barriers on the curves, 8 were under 0.1 eV, and the rest were 0.12 to 2.3 eV. So a high barrier or a small cross-section here doesn't show that the real capture is slow."}, "known_error": "A random sample, of 69 levels of 25 defects, was repeated in HSE06 in a cell about twice as large, at one k-point. In gaps over 2 eV the levels moved by 0.3% of the gap on average, the relaxation energies by 1.5% of their mean and the barriers by 5% of theirs. In narrower gaps those were 1.3%, 7% and 27%, the last mostly in a few cases. Cross-sections typically moved under twofold, but at worst by over 10⁵ (in Ge). By the later, fuller set of those repeats, about one in nine distances between the minima, and one in seven Huang–Rhys factors, moved by 10% or more. Searching 26 crossings in all coordinates changed their barriers by about 20% of their mean, and lowered 5 by over 0.1 eV. In a small cell, VASP's HSE06 repeated 172 sums of the two relaxation energies to 0.3% of their mean in the wider gaps, and to 0.5% in the narrower. In one more it ended in another electronic state, and was 55% higher. A barrier that rests on an extended curve is rough. Searching 61 defects again, with three times the random moves, found a lower state at 7 of their 183 stable charges (4%).", "definitions": "Q is the mass-weighted distance along the straight line from the higher charge's minimum (x = 0) to the lower's (x = 1). A charge's relaxation energy is its energy at the other's structure above its own minimum. Its phonon energy is from the cell's curvature along Q about that minimum, and its Huang–Rhys factor counts the phonons in its relaxation. A barrier on the curves is the least classical energy at which the two states meet, with the carrier at its band's edge. Tunnelling or a crossing off the line can make a real activation energy far lower, and a repulsive centre's field adds to it. Marcus's is (released − λ)²/4λ, for the mean relaxation energy λ, where the two are within twofold. A capture is inverted if it releases more than the final charge's relaxation energy. Light's energies are vertical ones, between the level and that band's edge. They're given where they lie in the gap and both charges keep the carrier on the defect, and don't show that it glows. A width is at half height, for a Gaussian. It takes one vibration along the line for all those in the cell, and so is narrower than they would give wherever soft and stiff ones both take part. A cross-section is for direct capture by many phonons alone, into one final structure, and is the coefficient over √(3kT/m), with the density-of-states mass. It leaves out capture through excited or hydrogen-like states, other vibrations, Auger capture and light, so a real one can be far larger. The carrier is taken to be in its band, though many oxides trap holes by themselves. A host's atom between the sites, with an empty site beside it, has sometimes just swung aside by about 1 Å, with its bonds whole. A small v is a vacancy.", "notes_with_values_in_HSE06_unless_they_name_another_method": ["In this host HSE06 traps a hole with no defect, about 0.24 eV from its band's edge. So a defect binds one only by as much as its level is deeper than that.", "Some of these results are doubtful; see the notes after them."], "band_gap_eV": {"HSE06": 4.21, "DD-r²SCAN": 5.54, "HISS": 5.39, "r²SCAN": 3.02}, "level_above_valence_band_eV": {"HSE06": 1.75, "DD-r²SCAN": 2.01, "HISS": 1.91, "r²SCAN": 1.55}, "distance_between_the_minima_u½Å": {"HSE06": 1.94, "DD-r²SCAN": 1.79, "HISS": 1.97, "r²SCAN": 1.9}, "longest_move_of_an_atom_Å": {"HSE06": 0.22, "DD-r²SCAN": 0.19, "HISS": 0.22, "r²SCAN": 0.21}, "part_of_each_relaxation_energy_from_ions_beyond_the_cell_eV": 0.3, "states": [{"charge": -1, "net_spin_μB": 4, "structure_in_HSE06": "One Fe lies on a 6-fold site of Ga, with 6 O at 1.74 to 2.10 Å. One Li lies on a 6-fold site of Ga, with 6 O at 1.96 to 2.29 Å. Those two atoms are 3.10 Å apart.", "relaxation_energy_eV": {"HSE06": 0.98, "DD-r²SCAN": 0.89, "HISS": 1.01, "r²SCAN": 0.87}, "phonon_energy_meV": {"HSE06": 44, "DD-r²SCAN": 43, "HISS": 45, "r²SCAN": 42}, "Huang_Rhys_factor": {"HSE06": 19.0, "DD-r²SCAN": 18.0, "HISS": 20.0, "r²SCAN": 17.0}}, {"charge": -2, "net_spin_μB": 5, "structure_in_HSE06": "One Fe lies on a 6-fold site of Ga, with 6 O at 1.86 to 2.24 Å. One Li lies on a 6-fold site of Ga, with 6 O at 1.98 to 2.28 Å. Those two atoms are 2.96 Å apart.", "relaxation_energy_eV": {"HSE06": 1.21, "DD-r²SCAN": 1.14, "HISS": 1.32, "r²SCAN": 1.08}, "phonon_energy_meV": {"HSE06": 43, "DD-r²SCAN": 45, "HISS": 45, "r²SCAN": 41}, "Huang_Rhys_factor": {"HSE06": 25.0, "DD-r²SCAN": 22.0, "HISS": 27.0, "r²SCAN": 23.0}}], "electron_capture": {"reaction": "Fe_Ga–Li_Ga(-1) + e⁻ → Fe_Ga–Li_Ga(-2)", "centre": "repulsive", "energy_released_eV": {"HSE06": 2.46, "DD-r²SCAN": 3.53, "HISS": 3.48, "r²SCAN": 1.47}, "barrier_on_the_curves_eV": {"r²SCAN": 0.03}, "Marcus's_barrier_eV": {"HSE06": 0.43, "DD-r²SCAN": 1.56, "HISS": 1.16, "r²SCAN": 0.06}, "emitted_light_eV": {"HSE06": 1.25, "DD-r²SCAN": 2.39, "HISS": 2.16, "r²SCAN": 0.39}, "its_width_at_0_K_eV": {"HSE06": 0.63, "DD-r²SCAN": 0.62, "HISS": 0.67}, "absorbed_light_that_frees_the_carrier_eV": {"HSE06": 3.43, "DD-r²SCAN": 4.42, "HISS": 4.49, "r²SCAN": 2.34}, "doubts_on_the_cross_section": "With the coupling at Fe_Ga–Li_Ga(-1) instead, HSE06 gives 3e-21 cm².", "direct_multiphonon_cross_section_at_300_K_cm²": {"HSE06": 4.1e-20, "DD-r²SCAN": "under 1e-24", "HISS": 3.5e-24, "r²SCAN": 1.2e-17}, "in_HSE06": {"coupling_eV_per_u½Å": 0.015, "coupling_taken_at": "Fe_Ga–Li_Ga(-2)", "Sommerfeld_factor_at_300_K": 0.029, "coefficient_at_300_K_cm³_per_s": 9.1e-13, "cross_section_cm²": {"150 K": 4.6e-21, "450 K": 2e-19}, "its_activation_energy_near_300_K_eV": 0.1}}, "hole_capture": {"reaction": "Fe_Ga–Li_Ga(-2) + h⁺ → Fe_Ga–Li_Ga(-1)", "centre": "attractive", "energy_released_eV": {"HSE06": 1.75, "DD-r²SCAN": 2.01, "HISS": 1.91, "r²SCAN": 1.55}, "barrier_rests_on_an_extended_curve_in": "HSE06, DD-r²SCAN and HISS", "Marcus's_barrier_eV": {"HSE06": 0.1, "DD-r²SCAN": 0.25, "HISS": 0.12, "r²SCAN": 0.08}, "emitted_light_eV": {"HSE06": 0.77, "DD-r²SCAN": 1.12, "HISS": 0.9, "r²SCAN": 0.68}, "its_width_at_0_K_eV": {"HSE06": 0.47, "DD-r²SCAN": 0.48, "HISS": 0.48, "r²SCAN": 0.44}, "absorbed_light_that_frees_the_carrier_eV": {"HSE06": 2.96, "DD-r²SCAN": 3.15, "HISS": 3.23, "r²SCAN": 2.63}, "doubts_on_the_cross_section": "With the coupling at Fe_Ga–Li_Ga(-2) instead, HSE06 gives 5.4e-16 cm². An attractive centre often captures much faster through its hydrogen-like states.", "direct_multiphonon_cross_section_at_300_K_cm²": {"HSE06": 6.5e-15, "DD-r²SCAN": 8.1e-17, "HISS": 2e-15, "r²SCAN": 7.1e-15}, "its_range_among_the_hybrids_in_decades": 1.9, "in_HSE06": {"coupling_eV_per_u½Å": 0.023, "coupling_taken_at": "Fe_Ga–Li_Ga(-1)", "Sommerfeld_factor_at_300_K": 56.0, "coefficient_at_300_K_cm³_per_s": 3.9e-08, "cross_section_cm²": {"150 K": 6.7e-15, "450 K": 9.2e-15}, "its_activation_energy_near_300_K_eV": 0.01}}, "agreement_between_methods": {"the_level_lies": {"in the gap's lower half": "HSE06, DD-r²SCAN and HISS", "in the gap's upper half": "r²SCAN"}, "the_lower_barrier_on_the_curves_is": {"the hole's": "HSE06, DD-r²SCAN and HISS", "the electron's": "r²SCAN"}, "the_electron's_capture_is": {"inverted": "HSE06, DD-r²SCAN, HISS and r²SCAN"}, "the_hole's_capture_is": {"inverted": "HSE06, DD-r²SCAN, HISS and r²SCAN"}, "range_of_λ_among_the_hybrids_as_percent_of_its_mean": 14}, "atoms_in_HSE06": {"orbital_that_takes_the_carrier": "By Löwdin's projections at x = 0.5 and one k-point, which can make like atoms differ, it has 28% on Fe1 (mostly d), 27% on O1 (mostly p), 11% on O2 (mostly p), 11% on O7 (mostly p) and 10% on O3 (mostly p), and 1% on the half of the atoms that is furthest from the defect.", "bonds_and_near_distances_that_change_most_Å_from_-1_to_-2": ["O7–Fe1 2.005 → 2.237", "O1–Li1 2.233 → 2.058", "O10–Li1 2.139 → 2.260", "O2–Fe1 1.911 → 2.025", "O1–Fe1 1.744 → 1.856", "O3–Fe1 1.913 → 2.005"], "columns": "atom | place at x = 0, in Å from the defect's middle | move to x = 1, in Å | moments at x = 0 and 1, in μB | Bader charges likewise", "nearest_atoms": ["Fe1 | 0.00 1.55 0.01 | 0.03 -0.07 -0.05 | 3.48 4.20 | 2.03 1.95", "Li1 | 0.00 -1.55 -0.01 | 0.03 0.06 -0.07 | 0.00 0.01 | 0.90 0.90", "O1 | 0.39 0.32 -1.17 | 0.09 -0.18 -0.09 | 0.12 0.22 | -1.09 -1.30", "O2 | 0.32 3.04 -1.15 | 0.04 0.08 -0.04 | 0.04 0.10 | -1.24 -1.34", "O3 | -0.13 0.25 1.40 | 0.01 -0.07 0.07 | 0.05 0.11 | -1.25 -1.34", "O4 | -1.92 -1.45 -0.37 | -0.01 -0.01 0.00 | 0.00 0.00 | -1.34 -1.34", "O5 | -1.95 1.57 -0.36 | 0.02 -0.01 -0.01 | 0.12 0.10 | -1.31 -1.34", "O6 | 0.48 -3.07 -1.21 | 0.00 -0.02 -0.01 | 0.00 0.00 | -1.36 -1.36", "O7 | -0.16 3.04 1.34 | 0.02 0.13 0.07 | -0.02 0.05 | -1.28 -1.35", "O8 | 1.98 1.61 0.69 | -0.02 0.00 0.00 | 0.10 0.08 | -1.33 -1.35", "O9 | 1.97 -1.44 0.76 | 0.01 -0.02 0.02 | 0.00 0.00 | -1.36 -1.36", "O10 | -0.13 -3.12 1.44 | 0.00 -0.02 0.01 | 0.00 0.00 | -1.35 -1.35"]}, "curves_in_HSE06": {"columns": "x | Q in u½Å | the cell's energy in eV above its own minimum, of Fe_Ga–Li_Ga(-1) | of Fe_Ga–Li_Ga(-2). Brackets mark a point that the curve leaves out, as one charge's electrons are changing their state there or before it, and a dash one that wasn't obtained.", "points": ["-1.49 | -2.88 | 2.642 | (6.037)", "-1.14 | -2.22 | 1.434 | 4.809", "-0.79 | -1.53 | 0.630 | 3.206", "-0.42 | -0.82 | 0.165 | 1.928", "0.00 | 0.00 | 0.000 | 0.909", "0.25 | 0.49 | 0.051 | 0.498", "0.50 | 0.97 | 0.192 | 0.216", "0.75 | 1.46 | 0.410 | 0.053", "1.00 | 1.94 | 0.681 | 0.000", "1.41 | 2.73 | (1.079) | 0.130", "1.88 | 3.64 | – | 0.586", "2.37 | 4.60 | – | 1.386", "2.91 | 5.64 | – | 2.586"]}, "host_crystal": {"primitive_cell_Å": ["0.0000 3.0398 0.0000", "-1.3888 0.0000 5.6410", "6.1283 -1.5199 0.0022"], "supercell_matrix": [[-2, -2, -1], [-4, 1, 0], [1, -1, -2]], "nearest_image_Å": 12.6, "means_over_directions_in_r²SCAN": {"optical_permittivity": 3.78, "static_permittivity": 11.0, "mean_longitudinal_optical_phonon_meV": 80}, "masses_of_one_band_and_valley_in_HSE06": {"electron": {"density_of_states": 0.27, "harmonic_mean": 0.27}, "hole": {"density_of_states": 3.7, "harmonic_mean": 3.6}}}, "notes_on_the_results": {"notes_with_values_in_HSE06_unless_they_name_another_method": ["This Fe_Ga–Li_Ga(-1) lies 0.03 eV above the lowest that was found at that charge, which lies on site 1 of Ga's 2 kinds (4 O at a mean 1.84 Å in the crystal) and site 2 of Ga's 2 kinds (6 O at a mean 2.00 Å in the crystal). The level between the two charges' lowest states, which needs a change of site, is at 1.79 eV from the valence band's edge."]}, "run_times": ["HSE06 relaxation and search for lower electronic states in our DFT code, 3 runs (170 atoms): 39 to 50 s each on one H100.", "HSE06 in our DFT code: both charges' relaxations, the points of both curves, and the searches for lower electronic states (170 atoms): 300 s on one H100.", "HSE06 relaxation of the perfect supercell, and band edges in the primitive cell, in our DFT code (170 atoms): 19 s on one H200.", "HSE06 electron–phonon couplings with the band edges in our DFT code (170 atoms): 204 s on one H100.", "DD-r²SCAN in our DFT code: both charges' relaxations, the points of both curves, and the searches for lower electronic states (170 atoms): 500 s on one H100.", "DD-r²SCAN relaxation of the perfect supercell, and band edges in the primitive cell, in our DFT code (170 atoms): 17 s on one H200.", "HISS in our DFT code: both charges' relaxations, the points of both curves, and the searches for lower electronic states (170 atoms): 377 s on one H100.", "HISS relaxation of the perfect supercell, and band edges in the primitive cell, in our DFT code (170 atoms): 51 s on one H200.", "r²SCAN in our DFT code: both charges' relaxations, the points of both curves, and the searches for lower electronic states (170 atoms): 1,476 s on 32 vCPUs (Intel Xeon 6975P-C).", "r²SCAN relaxation of the perfect supercell, and band edges in the primitive cell, in our DFT code (170 atoms): 20 s on 32 vCPUs (AMD EPYC)."]}